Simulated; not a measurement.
{"formula": "C12H13NO3S", "space_group": "P2_1", "property": "refractive index and optical absorption", "method": {"name": "r²SCAN+rVV10 by independent particles, moved to HSE06's gap, without excitons, local fields, phonons or spin–orbit coupling", "program": "dft", "known_error": "In our tests on three crystals of molecules or rare-gas atoms the refractive index was 6 to 9% too high, partly because their relaxed cells are denser than the measured ones."}, "notes": ["The onsets rest on HSE06's gap, which is too narrow in such crystals, and leave out excitons, which lower a real edge and so take back much of that error, or reverse it. In our two tests, that gap lay 0.3 and 0.4 eV above the measured edge of absorption.", "Coordinates of k are in the reciprocal axes of the conventional cell.", "The remaining notes are on the crystal's structure and ground state.", "In a crystal of molecules, the gap in r²SCAN+rVV10 was typically 35 to 45% narrower than by G₀W₀ in our tests."], "structure": {"cell": {"a": 5.144, "b": 5.63, "c": 20.385, "beta": 93.77}, "sites": [["C", "2a", 0.0386, 0.0097, 0.3067], ["C", "2a", 0.0855, 0.2947, 0.395], ["C", "2a", 0.0957, 0.6683, 0.571], ["C", "2a", 0.154, 0.214, 0.334], ["C", "2a", 0.1546, 0.7784, 0.0857], ["C", "2a", 0.1423, 0.3861, 0.6593], ["C", "2a", 0.2026, 0.5, 0.2282], ["C", "2a", 0.2121, 0.4628, 0.5976], ["C", "2a", 0.3308, 0.4082, 0.1152], ["C", "2a", 0.3632, 0.5886, 0.1733], ["C", "2a", 0.4103, 0.3256, 0.5624], ["C", "2a", 0.4156, 0.8037, 0.9049], ["H", "2a", 0.0898, 0.95, 0.2587], ["H", "2a", 0.1187, 0.4956, 0.0216], ["H", "2a", 0.1728, 0.4556, 0.4157], ["H", "2a", 0.1463, 0.7312, 0.5231], ["H", "2a", 0.1992, 0.2644, 0.1272], ["H", "2a", 0.2289, 0.226, 0.6807], ["H", "2a", 0.3227, 0.6993, 0.8648], ["H", "2a", 0.2818, 0.9433, 0.9183], ["H", "2a", 0.3636, 0.1362, 0.5619], ["H", "2a", 0.4211, 0.3854, 0.5118], ["H", "2a", 0.3963, 0.8454, 0.4124], ["H", "2a", 0.4329, 0.1149, 0.8101], ["H", "2a", 0.4524, 0.6859, 0.947], ["O", "2a", 0.0418, 0.9419, 0.0567], ["O", "2a", 0.0321, 0.0137, 0.7743], ["O", "2a", 0.2571, 0.8088, 0.1488], ["N", "2a", 0.2027, 0.5586, 0.0652], ["S", "2a", 0.3979, 0.3582, 0.2915]], "relaxed_in": "r²SCAN+rVV10", "starting_structure": "a measured one from the Crystallography Open Database"}, "values": {"refractive_index_at_long_wavelengths": 1.71, "electronic_permittivity": 2.92, "refractive_index_at_589_nm": 1.74, "refractive_index_at_589_nm_by_polarisation": {"at 22° from a": 1.71, "along b": 1.74, "at 18° from c": 1.79}, "birefringence_at_long_wavelengths": 0.073, "birefringence_at_589_nm": 0.083, "abbe_number": 29, "onset_of_direct_absorption_at_1_per_μm_eV": 4.88, "onset_above_band_gap_eV": 0.0, "onset_of_direct_absorption_at_10_per_μm_eV": 4.9, "direct_absorption_at_589_nm_per_μm": 0, "efficiency_of_an_ideal_solar_cell_0.5_μm_thick_by_direct_absorption_percent": 0.0}, "ground_state": {"method": "r²SCAN+rVV10", "program": "dft", "energy_above_hull_meV_per_atom": 178, "magnetic_order": "none"}, "notes_on_the_results": {"notes": ["Every transition is moved up by 0.93 eV, which makes the least direct gap 4.88 eV, as in HSE06. That is also its band gap.", "The transition across r²SCAN+rVV10's least direct gap, at the zone-boundary point k = (0.5, 0.5, −0.5), is weak: its Kane energy 2|p|²/m is 0.64 eV, as a mean over polarisations. Several states lie at each end, and the Kane energy is summed over those at one end. The first transition at that point whose mean Kane energy is 1 eV or more lies 0.48 eV higher. But absorption is strong just above that gap, so the transition across the least direct gap doesn't describe the edge.", "The polarisations' onsets lie close together: their spread, from where one reaches 1 per μm to where all do, is 0.05 eV.", "Up to 12 eV, the mean ε₂, smoothed by 0.1 eV, has peaks of 3.4 at 5.7 eV, 1.5 at 7.8 eV and 1.8 at 9.0 eV."]}, "run_times": {"this_property": ["HSE06 single point with band energies (60 atoms, 12 k-points, bands at 6 k-points): 63 s on 16 vCPUs (Intel Xeon).", "r²SCAN+rVV10 single point with independent-particle optics (60 atoms, 30 k-points, 234 bands, k·p interpolation between the k-points): 74 s on 16 vCPUs (Intel Xeon).", "r²SCAN+rVV10 single point with independent-particle optics (60 atoms, 30 k-points, 1 k-point for the optics, 90 empty bands): 47 s on 16 vCPUs (Intel Xeon).", "Together these used 49 vCPU-minutes."]}}